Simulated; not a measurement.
{"formula": "ScRh3", "space_group": "Pm-3m", "property": "relaxed structure and ground state", "method": {"name": "SCAN", "program": "VASP 6.6.1", "in_general": "The crystal is relaxed with density functional theory in VASP, a plane-wave PAW code, using SCAN, a meta-GGA functional, with spin. DFT starts from a learned potential's guess (PET-MAD or PET-OMat) where that lies near the starting structure, and from the starting structure too where the guess goes far. A few collinear magnetic orders are tried wherever a moment survives, and the relaxation keeps the starting symmetry unless such an order lowers it. All this is at 0 K, for perfectly ordered crystals, without zero-point energy, spin–orbit coupling, a Hubbard U or long-range dispersion forces. VASP gives the energies, forces and stresses, and our own optimiser moves the atoms and the cell, with the stress corrected for the finite cutoff."}, "values": {"volume_Å3_per_atom": 14.63, "density_g_per_cm3": 10.04, "formation_energy_eV_per_atom": -0.669, "band_gap_eV": 0.0, "magnetic_order": "none"}, "structure": {"cell": {"a": 3.882}, "sites": [["Sc", "1a", 0, 0, 0], ["Rh", "3c", 0, 0.5, 0.5]], "relaxed_in": "SCAN", "starting_structure": "a measured one from the Crystallography Open Database", "before_relaxation": {"space_group": "Pm-3m", "cell": {"a": 3.9}, "sites": [["Sc", "1a", 0, 0, 0], ["Rh", "3c", 0, 0.5, 0.5]]}}, "measured": ["Measured at an unlisted temperature: a = 3.900 Å (Dwight et al., Acta Crystallographica 14, 75, 1961; COD 2310176). The relaxed volume is 1.4% smaller."], "notes_on_the_results": {"notes": ["Relaxed ScRh₃: space group Pm-3m, 4 atoms in the primitive cell, 14.63 Å³ per atom, 10.04 g/cm³", "Neighbours: Sc has 12 Rh at 2.75 Å [cuboctahedron]. Rh has 4 Sc at 2.75 Å and 8 Rh at 2.75 Å [cuboctahedron]. The shortest Sc–Sc distance is 3.88 Å.", "Formation energy: −0.669 eV per atom, from hcp Sc (space group P6_3/mmc, ferromagnetic in SCAN, unlike the real metal) and fcc Rh (space group Fm-3m).", "Magnetism: no moments. No lower state came from starting with parallel spins.", "Band gap (SCAN): none, so it is a metal. The density of states at the Fermi level, averaged over about 0.1 eV, is 0.88 per eV per atom."]}, "run_times": {"this_calculation": ["VASP, SCAN single point, 3 runs (4 atoms, light settings): from 36 s (500 k-points) to 73 s (500 k-points, spin-polarised) on 4 vCPUs (AMD EPYC), summing to 2.5 min.", "The learned potential PET-OMat, finite-difference Hessian to precondition DFT's relaxation, 2 runs (4 atoms): 11 to 19 s each on 4 vCPUs.", "VASP, SCAN relaxation (4 atoms, 500 k-points, 3 steps): 1.8 min on 4 vCPUs (AMD EPYC).", "VASP, SCAN relaxation (4 atoms, 2,048 k-points, 3 steps): 89 s on 16 vCPUs (AMD EPYC).", "VASP, SCAN single point with band energies (4 atoms, 686 k-points, bands at 85 k-points): 86 s on 4 vCPUs (AMD EPYC).", "Together these used 49 vCPU-minutes."]}}